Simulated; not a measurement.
{"formula": "Sr2Pd3Ge2", "space_group": "C2/m", "property": "orbital make-up of the electronic states", "method": {"name": "r²SCAN, with Löwdin's projections of the states", "program": "our DFT code", "known_error": "In our tests on 61 crystals, our DFT code and VASP agreed within 0.05 eV on a centre and 1 point on a share nine times in ten, but another choice of orbitals often changes a share by 10 to 60% of itself, and typically moves a centre by 0.1 eV, or by 0.3 for an early metal's d and 0.7 for a metal's p."}, "notes": ["Our DFT code projects the states on free atoms' orbitals, made orthogonal by Löwdin's method, and our own script averages over energy, so counts and shares are approximate.", "A shell's centre is the mean energy of the middle 80% of its filled states, over all its element's atoms, and its marks are the means around their 10% and 90% points. Its count includes its share of the bonds, so a formally empty shell has one too.", "Energies are from the Fermi level, and states are counted down to −12 eV, or −17 for Ge 4s and Ge 4p. A shell may have gaps between its marks, so its centre is a mean and needn't be a level. Weight in a distant band can pull a mark far out, and the centre too.", "Densities of states are of both spins, and are converged to about 5%, except beside narrow peaks and in dips. Those at the Fermi level are averaged over about 0.1 eV, so beside a steep edge they take in its tail.", "The rest of the states lies in shells that aren't named, such as most elements' outer s, or in no orbital, as between the atoms. Most metals' empty p shells aren't projected on, so their neighbours' counts and shares take in part of that weight.", "The empty d shell of Sr is projected on for the shares, and not for the counts.", "The d shell of Sr is wide enough to take in part of the neighbours' states, so its weight at the Fermi level can be too high."], "structure": {"cell": {"a": 11.43, "b": 4.046, "c": 7.289, "beta": 114.5}, "sites": [["Sr", "4i", 0.3757, 0, 0.2369], ["Pd", "2a", 0, 0, 0], ["Pd", "4i", 0.1557, 0, 0.418], ["Ge", "4i", 0.3492, 0, 0.7786]], "relaxed_in": "r²SCAN", "starting_structure": "a calculated one from the Alexandria database"}, "values": {"filled_shells": {"Pd 4d": {"electrons_per_atom": 9.4, "centre_eV": -3.11, "lower_mark_eV": -4.6, "upper_mark_eV": -1.8}, "Ge 4s": {"electrons_per_atom": 1.6, "centre_eV": -8.61, "lower_mark_eV": -9.7, "upper_mark_eV": -2.6}, "Ge 4p": {"electrons_per_atom": 3.3, "centre_eV": -2.74, "lower_mark_eV": -5.0, "upper_mark_eV": -0.5}}, "states_at_the_fermi_level_per_eV_per_atom": 0.22, "mean_states_per_eV_per_atom_in_ranges_from_the_fermi_level": {"−1.5 to 0 eV": 0.48, "−0.3 to 0 eV": 0.3, "0 to 0.3 eV": 0.24, "0 to 1.5 eV": 0.43}, "shares_at_the_fermi_level_percent": {"Ge 4p": 42, "Pd 4d": 27, "Sr 4d": 20, "Ge 4s": 2, "the rest": 9}, "states_at_the_fermi_level_per_eV_per_atom_of_its_element": {"Sr 4d": 0.15, "Pd 4d": 0.14, "Ge 4s": 0.012, "Ge 4p": 0.32}}, "ground_state": {"method": "r²SCAN", "program": "our DFT code", "energy_above_hull_meV_per_atom": 52, "magnetic_order": "none"}, "notes_on_the_results": {"notes": ["Within 1.5 eV of the Fermi level the density of states, per eV and atom and averaged over about 0.1 eV, is highest (0.61) at the lower end of that range. Within 1.5 eV of the Fermi level it is lowest (0.21) at +0.10 eV."]}, "run_times": {"this_property": ["Our DFT code, r²SCAN single point with density of states, 2 runs (7 atoms, 600 k-points, 2,890-point k-mesh for the density of states): 29 to 41 s each on 16 vCPUs (AMD EPYC).", "Of these, the runs added for the analysis of the shells (methods run: r²SCAN) used 7.7 vCPU-minutes.", "Of these, the runs added for the analysis of the Fermi level (methods run: r²SCAN) used 11 vCPU-minutes.", "A calculation may also rest on runs that weren't added for it."]}}